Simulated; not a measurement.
{"formula": "MnMoO4", "space_group": "I-4", "property": "Bader charges", "method": {"name": "r²SCAN+U+rVV10 (U = 1.7 eV on Mn and 2.7 eV on Mo), with Bader's analysis of the density", "program": "our DFT code", "known_error": "In our tests on over 100 crystals, our DFT code's and VASP's mean charges of an element differed by 0.01 e in the median, and by about 0.3 e at most, in perchlorates, where our DFT code's match a calculation with all the electrons."}, "notes": ["A Bader charge is not an oxidation state: in a salt it's usually smaller, and in an alloy it also counts how the atoms share the space.", "Our own script averages the atoms' charges, and gives any maximum of the density on a bond between two like atoms of a non-metal or metalloid to those atoms.", "The remaining notes are on the crystal's structure and ground state.", "In our tests on oxides of divalent Mn or Ni, the gap in r²SCAN with a U was mostly too narrow, by up to 1.8 eV.", "r²SCAN+U+rVV10 can choose the wrong magnetic order, or give one to a crystal that really has none."], "caution": "The crystal's structure or ground state is in some doubt; see the notes after the results.", "structure": {"cell": {"a": 6.145, "c": 8.688}, "sites": [["Mn", "2a", 0, 0, 0], ["Mo", "2c", 0, 0.5, 0.25], ["O", "8g", 0.0057, 0.2657, 0.1328]], "relaxed_in": "r²SCAN+U+rVV10 (U = 1.7 eV on Mn and 2.7 eV on Mo)", "starting_structure": "a calculated one from the Alexandria database"}, "values": {"mean_charges_e": {"Mn": 1.61, "Mo": 2.8, "O": -1.1}, "mean_basin_volumes_Å3": {"Mn": 13.0, "Mo": 11.5, "O": 19.9}}, "ground_state": {"method": "r²SCAN+U+rVV10", "program": "our DFT code", "energy_above_hull_meV_per_atom": 168, "magnetic_order": "antiferromagnetic"}, "notes_on_the_results": {"notes": ["The basins leave out 36% of the cell, where the density is under 0.001 electrons per bohr³.", "The remaining notes are on the crystal's structure and ground state.", "The crystal's structure is within 0.1 Å of space group F-43m.", "The crystal lies 168 meV per atom above another structure of this formula, one from the Materials Project in space group P2/c.", "Another structure of this formula, a measured one (COD 1527061) in space group C2/m, lies 120 meV per atom below the crystal."]}, "run_times": {"this_property": ["Our DFT code, r²SCAN+U+rVV10 single point with Bader charges (12 atoms, 108 k-points, spin-polarised): 23 s on 16 vCPUs (AMD EPYC)."]}}